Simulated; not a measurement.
{"fragment": "C2H5", "formula": "C2H5", "covered_by": "Si*, 18 in the cell, or 15.4 a nm²", "face": "CoSi(100)", "about": "Part of a network of reactions for the thermal atomic layer deposition of CoSi on itself. The slab was cut from the crystal at rev-vdW-DF2's lattice (a = 4.419 Å), and is 7.5 Å thick, with its lowest 50% of atoms held and Co and Si outermost. In rev-vdW-DF2 it had the lowest surface energy, by only 1 to 3%, of 29 endings of 6 low-index faces that aren't polar, each in its smallest cell, at chemical potentials midway between those of the film's equilibria with its two neighbouring solids. In rev-vdW-DF2's tests of this slab with Cl, CO and an adatom, a finer k-mesh than the energies' moved an energy of adsorption by up to 0.008 eV (0.5%), a wider cell (where the site was the same) by 0.005 eV (0.3%), and more held layers by 0.01 eV (0.7%), where the percentages are of those energies' mean size. The clean slab has no moment in rev-vdW-DF2, but r²SCAN+rVV10 has a magnetic state that is 20 meV an atom lower, which isn't used.", "method": "Plane-wave PAW DFT in our DFT code. rev-vdW-DF2 made the structures and vibrations, from starts that learned potentials proposed, and r²SCAN+rVV10, optB88-vdW and RPBE are single points on those structures. optB88-vdW is close kin to rev-vdW-DF2, so their agreement shows little. RPBE has no dispersion, so it binds large fragments too weakly, to the slab and to each other. A star marks what is adsorbed. Energies are electronic, with no zero-point energy unless they say so. PET-MAD ran with D3 dispersion. The slab is Co48Si48, with its lowest 48 atoms held, in a cell of 1.17 nm² by 27.5 Å, with a dipole correction. Its k-mesh is 2×2 shifted for structures and 3×3 for energies, which are extrapolated from a Gaussian smearing of 0.2 eV. Each energy had a search for lower electronic states. rev-vdW-DF2's also tested for a magnet, and the other methods have spin only where it found one. In a bond or a structure the slab's atoms are marked (s) and the layer's (l), and z is from the slab's highest atom under the layer alone. Atoms count as bonded within 1.22 times the sum of their covalent radii plus 0.1 Å, and hollows of different stacking aren't told apart. Wavenumbers are with the slab held still, so by the reduced mass the stretch of a bond to one of its atoms is too low, by up to about half where that atom is much the lighter. The layer is held still too, so the stretch of a heavy atom's bond to one of its light atoms can be several times too low. The layer serves as the surface. Its atoms stay near their places in the lowest arrangement found in which all touch the slab, and none of the slab's moves by over about 1.8 Å. Each energy is taken against that layer alone. Whatever the equation names is added to the whole layer. Whether such a layer would form, or last at a process's temperature, isn't tested here.", "the_layer_alone_in_rev-vdW-DF2": {"copies_by_their_bonds": {"Si to 1 Co and 1 Si": 10, "Si to 1 Co and 2 Si": 2, "Si to 2 Co and 2 Si": 2, "Si to 2 Co and 3 Si": 2, "Si to 2 Co and 1 Si": 1, "Si to 1 Co": 1}, "contacts_of_bonding_length_between_copies": {"Si–Si": 27}}, "known_errors": ["Against 9 binding energies of H, O and small molecules on Ru, Rh and Ir, derived from measurements, the mean absolute error was 0.33 eV (29% of the mean size) in rev-vdW-DF2, 0.49 (43%) in r²SCAN+rVV10, 0.33 (29%) in optB88-vdW and 0.29 (25%) in RPBE. In rev-vdW-DF2, all of them were too strong. RPBE's error is mostly that of NH₃ and two alkanes, which it binds too weakly or not at all. In rev-vdW-DF2, 7 differences between them of over 0.2 eV (0.61 on average) were 25% off, and 100% had the right sign. So rev-vdW-DF2 missed our pass mark (0.2 eV and 25%, with differences under 50% off and 85% right in sign). Trends between faces are barely tested. No measured case had a halogen, a precursor or a large ligand, or was on Mo or a compound.", "That check is of clean faces. Among spectators only two values were checked, water's binding among O on Ru and CO's barrier to burning among O on Rh (with 0.44 of a layer, against the measured 0.5), and the mean absolute error was 0.18 eV (20% of the mean size) in rev-vdW-DF2, 0.33 (37%) in r²SCAN+rVV10, 0.18 (21%) in optB88-vdW and 0.27 (30%) in RPBE. These are too few for a pass.", "A lower arrangement may exist. A fragment that is no step's reactant has seldom had such a start.", "Of 161 random states and tops on covered faces, a search twice as long from another seed found one lower by over 0.1 eV for 29 (18%), by 1.12 eV at most, and only a higher one for 25. It found one for 1 of the 2 that had none.", "In 14 random cases with no spin in the narrower cells, VASP's r²SCAN+rVV10 gave the saddles' heights over their two ends within 0.008 eV of this program's on average (1.0% of their mean size), and 0.04 eV at worst."], "search": "The learned potential PET-MAD relaxed 40 starts, and then 16 changes to the lowest. Another learned potential relaxed the lowest again, with more starts. DFT relaxed 5 of the proposed structures.", "reaction": "2 CH4(g) → C2H5* + 1.5 H2(g)", "its_energy_eV": {"covered": {"rev-vdW-DF2": 0.34, "r²SCAN+rVV10": 0.39, "optB88-vdW": 0.26, "RPBE": 0.86, "range": "0.60 eV, 130% of their mean size (0.13 eV without RPBE)", "signs": "agree"}, "clean": {"rev-vdW-DF2": 0.75, "r²SCAN+rVV10": 0.75, "optB88-vdW": 0.75, "RPBE": 1.48}}, "rise_from_the_clean_face_eV": {"rev-vdW-DF2": -0.41, "r²SCAN+rVV10": -0.36, "optB88-vdW": -0.49, "RPBE": -0.63, "range": "0.27 eV, 57% of their mean size (0.13 eV without RPBE)", "signs": "agree"}, "in_rev-vdW-DF2": {"bonded": "C to 1 Si", "bonded_on_the_clean_face": "C to 1 Si; H to 1 Co", "bonds_to_the_slab_Å": {"C1–Si(l)": [1.9]}, "own_bonds_Å": {"C1–H2": 1.1, "C1–H3": 1.1, "C1–C4": 1.53, "C4–H5": 1.1, "C4–H6": 1.1, "C4–H7": 1.1}, "bader_charge_e": -0.61, "bader_charges_e": {"C1": -0.66, "H2": 0.01, "H3": 0.01, "C4": 0.03, "H5": -0.0, "H6": 0.0, "H7": -0.01}, "work_function_eV": {"the_layer_alone": 4.58, "with_it": 4.27}, "structure_Å": "C1 0.00 0.00 4.77; H2 -0.79 -0.49 5.37; H3 -0.17 1.09 4.86; C4 1.40 -0.40 5.26; H5 1.57 -1.48 5.15; H6 1.53 -0.14 6.32; H7 2.19 0.12 4.69; Si(l) -0.31 -0.43 2.94"}, "doubts": ["Some of these results are doubtful; see the notes after them."], "notes_on_the_results": {"doubts": ["C2H5* moves an atom of the slab or the layer by 1.1 Å, so it doesn't simply lie on the face as that was cut."]}, "run_times": ["a search for a fragment's layers with the learned potential PET-MAD (120 atoms): 4,148 s on 16 vCPUs (AMD EPYC).", "anneals by molecular dynamics, and relaxations with a learned potential, and not DFT (114 atoms): 152 s on one shared H100.", "relaxations with a learned potential, and not DFT, 2 runs (114 to 121 atoms): 2 to 8 s each on one shared H100.", "rev-vdW-DF2 relaxation of a slab in our DFT code, 10 runs (114 to 121 atoms): 94 to 290 s each on 16 vCPUs (AMD EPYC, Intel Xeon).", "rev-vdW-DF2 single point on a slab in our DFT code, with a search for lower electronic states, 4 runs (114 to 121 atoms): 37 to 1,071 s each on 16 vCPUs (AMD EPYC, Intel Xeon).", "a search for a fragment's poses with the learned potential PET-MAD (121 atoms): 388 s on 16 vCPUs (AMD EPYC).", "r²SCAN+rVV10 single point on a slab in our DFT code, with a search for lower electronic states, 2 runs (114 to 121 atoms): 285 to 432 s each on 16 vCPUs (AMD EPYC, Intel Xeon).", "optB88-vdW single point on a slab in our DFT code, with a search for lower electronic states, 2 runs (114 to 121 atoms): 122 to 168 s each on 16 vCPUs (Intel Xeon).", "RPBE single point on a slab in our DFT code, with a search for lower electronic states, 2 runs (114 to 121 atoms): 49 to 78 s each on 16 vCPUs (AMD EPYC, Intel Xeon).", "rev-vdW-DF2 force constants of an adsorbate by finite differences in our DFT code, 2 runs (121 atoms): 371 to 705 s each on 16 vCPUs (AMD EPYC, Intel Xeon)."]}